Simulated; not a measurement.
{"formula": "Mg7Sn5", "space_group": "C2/m", "property": "electric field gradients and quadrupole couplings", "method": {"name": "r²SCAN", "program": "dft", "known_error": "In our tests on 74 crystals, 83 quadrupole couplings of various elements lay typically 10% from the measured ones, and within 25% four times in five, though small ones can be far off."}, "notes": ["The gradients are for atoms at rest. Vzz is the tensor's principal value of largest size. A coupling is the size of eQVzz/h, for the isotope's tabulated quadrupole moment Q (Stone, IAEA, INDC(NDS)-0833, 2021). A site's number counts its element's sites in the structure's order.", "Spin–orbit coupling is left out, which can move the gradients at and beside Sn. In our tests it moved some heavy elements' by next to nothing, and Bi's in Bi₂Se₃ by over half.", "The remaining notes are on the crystal's structure and ground state.", "r²SCAN puts grey tin, the reference for Sn, about 0.1 eV per atom too far below white tin, the metal (against the real difference in Mehl et al., arXiv:2010.07168). So a metal's formation energy can be about 0.1 eV too high for each Sn atom, as our fit to measured intermetallics also finds, with a wide scatter. That changes its energy above the hull only where elemental Sn is a competing phase."], "caution": "Some of these results are doubtful; see the notes after them.", "structure": {"cell": {"a": 15.778, "b": 3.35, "c": 12.36, "beta": 107.97}, "sites": [["Mg", "2a", 0, 0, 0], ["Mg", "4i", 0.1642, 0, 0.5301], ["Mg", "4i", 0.2608, 0, 0.8722], ["Mg", "4i", 0.4589, 0, 0.7104], ["Sn", "2d", 0, 0.5, 0.5], ["Sn", "4i", 0.1981, 0, 0.3036], ["Sn", "4i", 0.3887, 0, 0.0977]], "relaxed_in": "r²SCAN", "starting_structure": "a calculated one from the Alexandria database"}, "values": {"sites": {"Mg1": {"Vzz_1e21_V_per_m2": 2.68, "asymmetry": 0.29, "Vzz_axis": "at 88° to its shortest bond (to Sn)", "isotope": "25Mg", "quadrupole_coupling_size_MHz": 12.9, "highest_NQR_line_MHz": 3.81}, "Mg2": {"Vzz_1e21_V_per_m2": 0.66, "asymmetry": 0.89, "Vzz_axis": "towards a neighbouring Sn", "isotope": "25Mg", "quadrupole_coupling_size_MHz": 3.17, "highest_NQR_line_MHz": 0.852}, "Mg3": {"Vzz_1e21_V_per_m2": -0.48, "asymmetry": 0.18, "Vzz_axis": "at 57° to its shortest bond (to Sn)", "isotope": "25Mg", "quadrupole_coupling_size_MHz": 2.3, "highest_NQR_line_MHz": 0.687}, "Mg4": {"Vzz_1e21_V_per_m2": 1.15, "asymmetry": 0.93, "Vzz_axis": "along b", "isotope": "25Mg", "quadrupole_coupling_size_MHz": 5.53, "highest_NQR_line_MHz": 1.48}, "Sn1": {"Vzz_1e21_V_per_m2": -19.7, "asymmetry": 0.99}, "Sn2": {"Vzz_1e21_V_per_m2": 19.7, "asymmetry": 0.14}, "Sn3": {"Vzz_1e21_V_per_m2": 22.3, "asymmetry": 0.61}}}, "ground_state": {"method": "r²SCAN", "program": "dft", "energy_above_hull_meV_per_atom": 134, "magnetic_order": "none"}, "notes_on_the_results": {"notes": ["At Mg3, a coarser mesh of k-points changes the gradient by 5%.", "At Sn1, Sn2 and Sn3, a coarser mesh of k-points may change the gradient by up to a quarter, or by 0.04 × 10²¹ V/m² where it is small.", "Where the asymmetry is near 1, Vzz's sign and axis say little."]}, "run_times": {"this_property": ["r²SCAN single point with electric field gradients, 2 runs (12 atoms): 12 s (405 k-points) and 20 s (720 k-points) on 16 vCPUs (AMD EPYC)."]}}